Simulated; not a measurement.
{"series": "W((CH3)3CN)(N(CH3)2)* → W(N(CH3)2)* + (CH3)3CN*, on the clean faces of conductors", "what_changes": "the face", "about": "These values are gathered from the members' own records, and the series may have further members that aren't given here. A pair of members is compared in the methods that have both. The methods disagree on it if two put it in opposite orders, each by more than any stated margin, and it's otherwise too close to tell if one is within that margin. Signs are counted likewise. A percentage is null where the mean size is within the margin. Agreement between methods doesn't show that they're right.", "quantities": [{"quantity": "the reaction's energy, in eV", "methods_and_checks": ["Plane-wave PAW DFT. rev-vdW-DF2 made the structures and vibrations, from starts that learned potentials proposed, and r²SCAN+rVV10, optB88-vdW and RPBE are single points on those structures. optB88-vdW is close kin to rev-vdW-DF2, so their agreement shows little, and RPBE has no dispersion, so it binds large fragments too weakly. A star marks what is adsorbed. Each fragment is alone in its cell on a clean face, where a film that grows is crowded and rough. Energies are electronic, with no zero-point energy unless they say so. Against 9 binding energies of H, O and small molecules on Ru, Rh and Ir, derived from measurements, the mean absolute error was 0.33 eV (29% of the mean size) in rev-vdW-DF2, 0.49 (43%) in r²SCAN+rVV10, 0.33 (29%) in optB88-vdW and 0.29 (25%) in RPBE. In rev-vdW-DF2, all of them were too strong. RPBE's error is mostly that of NH₃ and two alkanes, which it binds too weakly or not at all. In rev-vdW-DF2, 7 differences between them of over 0.2 eV (0.61 on average) were 25% off, and 100% had the right sign. So rev-vdW-DF2 missed our pass mark (0.2 eV and 25%, with differences under 50% off and 85% right in sign). Trends between faces are barely tested. No measured case had a halogen, a precursor or a large ligand, or was on Mo or a compound. In all 26 whole reactions that were checked against tabulated enthalpies (of metal halides, carbonyls and RuO₄), all four methods put the way from the gaseous precursor to the film too far uphill, by a mean 1.6 to 1.9 eV a molecule (47% to 57% of the mean size). Their spread doesn't show this error, and how it's shared among the steps is unknown."], "members": [{"member": "W(110)", "rev-vdW-DF2": 0.12, "r²SCAN+rVV10": 0.09, "optB88-vdW": 0.19, "RPBE": 0.27}, {"member": "tetragonal WSi₂(112)", "rev-vdW-DF2": 0.25, "r²SCAN+rVV10": 0.26, "optB88-vdW": 0.28, "RPBE": 0.41}], "agreement": {"margin": 0.05, "all methods but RPBE": {"on_each_member's_sign": {"agree": 2, "disagree": 0}, "on_each_pair's_order": {"agree": 1, "disagree": 0}}, "all methods": {"on_each_member's_sign": {"agree": 2, "disagree": 0}, "on_each_pair's_order": {"agree": 1, "disagree": 0}}, "r²SCAN+rVV10 against rev-vdW-DF2": {"on_each_member's_sign": {"agree": 2, "disagree": 0}, "on_each_pair's_order": {"agree": 1, "disagree": 0}, "mean_difference": -0.01, "mean_absolute_difference_as_percent_of_the_mean_size": 10.8, "mean_absolute_difference_in_changes_between_members_as_percent_of_their_mean_size": 30.8}, "optB88-vdW against rev-vdW-DF2": {"on_each_member's_sign": {"agree": 2, "disagree": 0}, "on_each_pair's_order": {"agree": 1, "disagree": 0}, "mean_difference": 0.05, "mean_absolute_difference_as_percent_of_the_mean_size": 27.0, "mean_absolute_difference_in_changes_between_members_as_percent_of_their_mean_size": 30.8}, "RPBE against rev-vdW-DF2": {"on_each_member's_sign": {"agree": 2, "disagree": 0}, "on_each_pair's_order": {"agree": 1, "disagree": 0}, "mean_difference": 0.155, "mean_absolute_difference_as_percent_of_the_mean_size": 83.8, "mean_absolute_difference_in_changes_between_members_as_percent_of_their_mean_size": 7.7}}}, {"quantity": "the barrier, as the rise from the reactants to the highest of them, the top and the products, in eV", "methods_and_checks": ["Plane-wave PAW DFT. rev-vdW-DF2 made the structures and vibrations, from starts that learned potentials proposed, and r²SCAN+rVV10, optB88-vdW and RPBE are single points on those structures. optB88-vdW is close kin to rev-vdW-DF2, so their agreement shows little, and RPBE has no dispersion, so it binds large fragments too weakly. A star marks what is adsorbed. Each fragment is alone in its cell on a clean face, where a film that grows is crowded and rough. Energies are electronic, with no zero-point energy unless they say so. Against 15 barriers of small molecules on Ru, Rh, Ir and NiAl, derived from measurements (three are those of functionals that match molecular beams, one of them RPBE), the mean absolute error was 0.41 eV (46% of the mean size) in rev-vdW-DF2, 0.50 (55%) in r²SCAN+rVV10, 0.35 (39%) in optB88-vdW and 0.16 (18%) in RPBE. On average rev-vdW-DF2 put the 7 from the gas 0.56 eV (77%) too low, the 5 splittings on the surface 0.29 eV (31%) too low and the 3 recombinations 0.28 eV (22%) too high. In rev-vdW-DF2, 29 differences between them of over 0.2 eV (0.87 on average) were 58% off, and 86% had the right sign. So rev-vdW-DF2 missed our pass mark (0.2 eV and 25%, with differences under 50% off and 85% right in sign). RPBE met it. Trends between faces are barely tested. No measured case had a halogen, a precursor or a large ligand, or was on Mo or a silicide. In all 26 whole reactions that were checked against tabulated enthalpies (of metal halides, carbonyls and RuO₄), all four methods put the way from the gaseous precursor to the film too far uphill, by a mean 1.6 to 1.9 eV a molecule (47% to 57% of the mean size). Their spread doesn't show this error, and how it's shared among the steps is unknown."], "members": [{"member": "W(110)", "note": "The saddle's mode hardly changes the reacting W–C distance, so it's mainly another motion, such as a turn, a slide or an approach to the slab. ", "rev-vdW-DF2": 0.59, "r²SCAN+rVV10": 0.55, "optB88-vdW": 0.66, "RPBE": 0.79}, {"member": "tetragonal WSi₂(112)", "rev-vdW-DF2": 1.6, "r²SCAN+rVV10": 1.75, "optB88-vdW": 1.62, "RPBE": 1.96}], "agreement": {"margin": 0.05, "all methods but RPBE": {"on_each_member's_sign": {"agree": 2, "disagree": 0}, "on_each_pair's_order": {"agree": 1, "disagree": 0}}, "all methods": {"on_each_member's_sign": {"agree": 2, "disagree": 0}, "on_each_pair's_order": {"agree": 1, "disagree": 0}}, "r²SCAN+rVV10 against rev-vdW-DF2": {"on_each_member's_sign": {"agree": 2, "disagree": 0}, "on_each_pair's_order": {"agree": 1, "disagree": 0}, "mean_difference": 0.055, "mean_absolute_difference_as_percent_of_the_mean_size": 8.7, "mean_absolute_difference_in_changes_between_members_as_percent_of_their_mean_size": 18.8}, "optB88-vdW against rev-vdW-DF2": {"on_each_member's_sign": {"agree": 2, "disagree": 0}, "on_each_pair's_order": {"agree": 1, "disagree": 0}, "mean_difference": 0.045, "mean_absolute_difference_as_percent_of_the_mean_size": 4.1, "mean_absolute_difference_in_changes_between_members_as_percent_of_their_mean_size": 5.0}, "RPBE against rev-vdW-DF2": {"on_each_member's_sign": {"agree": 2, "disagree": 0}, "on_each_pair's_order": {"agree": 1, "disagree": 0}, "mean_difference": 0.28, "mean_absolute_difference_as_percent_of_the_mean_size": 25.6, "mean_absolute_difference_in_changes_between_members_as_percent_of_their_mean_size": 15.8}}}]}